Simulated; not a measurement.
{"formula": "RbLuZnS3", "space_group": "Cmcm", "property": "band gap under pressure", "method": {"name": "r²SCAN+rVV10, from cells of slightly less and more volume with the shape and atoms relaxed, at 0 K", "program": "dft", "known_error": "In our tests of r²SCAN on nine mostly stiff crystals without moments, the gap's dE/d ln V was on average 1.0 eV from the measured one and its dE/dP 7 meV per GPa, though a soft crystal's error per GPa can be many times that."}, "notes": ["The remaining notes are on the crystal's structure and ground state.", "The gap in r²SCAN+rVV10 is typically 20 to 30% too narrow, by our tests."], "values": {"gap_slope_with_pressure_meV_per_GPa": -66.3, "gap_slope_with_log_volume_eV": 2.21, "least_direct_gap_slope_with_log_volume_eV": 1.54, "hydrostatic_bulk_modulus_GPa": 33.3}, "structure": {"cell": {"a": 3.905, "b": 14.523, "c": 10.3}, "sites": [["Rb", "4c", 0, 0.2591, 0.25], ["Lu", "4a", 0, 0, 0], ["Zn", "4c", 0, 0.5407, 0.25], ["S", "4c", 0, 0.9443, 0.25], ["S", "8f", 0, 0.3799, 0.5578]], "relaxed_in": "r²SCAN+rVV10", "starting_structure": "a calculated one from the Open Quantum Materials Database"}, "ground_state": {"method": "r²SCAN+rVV10", "program": "dft", "energy_above_hull_meV_per_atom": 2, "band_gap_eV": 3.03, "magnetic_order": "none"}, "notes_on_the_results": {"notes": ["With 2% less and more volume (steps of 0.02 in ln V), and the shape and atoms relaxed, the pressure changes by +0.70 and −0.63 GPa, which is a bulk modulus of 33.3 GPa. Each 1% of volume changes a by 0.20%, b by 0.58% and c by 0.21%.", "The r²SCAN+rVV10 gap changes by −46 meV when squeezed and by +43 meV when stretched, so dE/d ln V is 2.21 eV and dE/dP is −66.3 meV per GPa.", "The least direct gap changes by −31 meV when squeezed and by +30 meV when stretched, so its dE/d ln V is 1.54 eV and its dE/dP is −46.4 meV per GPa."]}, "run_times": {"this_property": ["r²SCAN+rVV10 relaxation in a fixed cell, 6 runs (12 atoms, 144 k-points): from 8 s (2 steps) to 27 s (4 steps) on 16 vCPUs, summing to 1.7 min.", "r²SCAN+rVV10 single point with band energies, 2 runs (12 atoms, 48 k-points, bands at 31 k-points): 8 s each on 4 vCPUs (AMD EPYC).", "r²SCAN+rVV10 single point with band energies (12 atoms, 48 k-points, bands at 54 k-points): 39 s on 16 vCPUs (Intel Xeon).", "Together these used 39 vCPU-minutes."]}}